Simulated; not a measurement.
{"formula": "Ag4Ni3Sb2O10", "space_group": "C2/m", "property": "phonon spectrum", "method": {"name": "harmonic phonons by finite displacements in r²SCAN+U", "program": "The DFT code for the forces and phonopy 4.13 for the interpolation, with our own scripts for the force constants and sums", "known_error": "In our tests of r²SCAN on magnetic insulators, mostly with a U, the highest optical frequency at Γ, without any longitudinal shift, was typically 1% from the measured one and at worst 35% (17 crystals), and the entropy, which lacks the spins' part, up to 22% too low (4)."}, "notes": ["The force constants are from frozen waves at 8 distinct wavevectors, on a superlattice that is at least 10 Å across.", "Its magnetic state has less symmetry than its space group, as has any distortion that comes with it, which can split modes, and where it makes two kinds of one named point, the softer is listed.", "The LO–TO splitting is from Born charges and ε∞ found by perturbation theory with PBEsol+U, on the crystal as relaxed in PBEsol+U, with a U of 6.2 eV on Ni, so the longitudinal modes and the highest frequency are less sure than the rest.", "The optical frequencies at Γ are without the shift of the longitudinal modes.", "The sums over the modes are given whether or not the crystal survives to each temperature, and leave out anharmonicity, thermal expansion and the spins' part.", "An instability between the calculated wavevectors could be missed, as could a weak one to a uniform strain.", "The Debye temperature is that of a Debye spectrum with the same mean frequency, and can lie far from the usual one, which rests on the sound waves.", "The dispersion's lines are in the reciprocal axes of the conventional cell, and run from Γ up to the wave that doubles the primitive cell. A point with * is interpolated, which is least sure for the lowest branches, and can make a real mode imaginary. At ζ = 0 the longitudinal modes have their shift for that direction. The moments make some equivalent directions unlike. Each line is only one of those, and its indices don't say which.", "Wavevectors q are in the reciprocal axes of the conventional cell. After ≡ comes the shortest equivalent one.", "The values leave out spin–orbit coupling.", "The remaining notes are on the crystal's structure and ground state.", "In our tests on oxides of divalent Mn or Ni, the gap in r²SCAN with a U was mostly too narrow, by up to 1.8 eV.", "r²SCAN+U can choose the wrong magnetic order, or give one to a crystal that really has none."], "values": {"has_imaginary_modes": false, "highest_frequency_cm-1": 696, "optical_frequencies_at_gamma_cm-1": [63, 73, 74, 77, 78, 81, 82, 84, 92, 114, 140, 161, 164, 185, 188, 213, 226, 230, 236, 250, 261, 266, 299, 304, 328, 337, 340, 358, 367, 372, 373, 399, 423, 433, 434, 435, 446, 467, 470, 492, 497, 516, 520, 534, 538, 555, 588, 588, 592, 614, 647, 647, 661, 676], "highest_longitudinal_frequency_at_gamma_cm-1": 684, "frequencies_at_zone_boundary_cm-1": {"q = (0, 0, 1/2)": [21, 24, 54, 57, 66, 73, 79, 80, 86, 96, 142, 148, 150, 152, 160, 168, 172, 173, 178, 183, 212, 231, 238, 262, 273, 293, 302, 339, 340, 344, 360, 367, 373, 375, 401, 403, 415, 429, 437, 447, 463, 463, 501, 506, 516, 525, 540, 543, 566, 571, 607, 610, 624, 626, 672, 680, 696], "q = (1, 0, 0) ≡ (0, 1, 0)": [29, 40, 48, 55, 63, 68, 78, 82, 88, 92, 96, 113, 137, 139, 144, 171, 173, 174, 188, 192, 216, 252, 261, 267, 276, 295, 313, 328, 339, 340, 349, 364, 377, 389, 425, 425, 430, 439, 448, 457, 472, 489, 499, 507, 509, 516, 527, 541, 560, 592, 597, 609, 615, 645, 650, 668, 672], "q = (1, 0, 1/2) ≡ (0, 1, 1/2)": [57, 61, 66, 67, 75, 83, 85, 87, 96, 101, 125, 138, 149, 152, 156, 164, 170, 180, 180, 181, 183, 191, 257, 262, 281, 299, 308, 334, 343, 345, 361, 364, 373, 401, 407, 407, 410, 430, 442, 450, 470, 481, 491, 507, 519, 525, 528, 539, 571, 573, 607, 612, 622, 636, 638, 686, 690], "q = (1/2, 1/2, 0)": [57, 61, 62, 71, 71, 76, 87, 88, 93, 95, 106, 122, 132, 155, 171, 171, 174, 179, 195, 205, 208, 221, 222, 250, 276, 276, 309, 324, 347, 352, 360, 371, 382, 389, 398, 409, 421, 425, 450, 453, 469, 488, 495, 516, 524, 525, 529, 547, 577, 580, 587, 613, 617, 636, 638, 668, 676], "q = (1/2, 1/2, 1/2)": [58, 63, 67, 73, 73, 76, 85, 89, 104, 117, 119, 137, 137, 153, 162, 167, 170, 189, 192, 197, 199, 200, 226, 249, 279, 280, 312, 317, 342, 350, 358, 368, 377, 380, 394, 413, 413, 422, 448, 464, 470, 485, 488, 504, 516, 524, 537, 562, 574, 580, 581, 610, 612, 640, 642, 676, 683]}, "dispersion_cm-1": {"(ζ, 0, 0)": {"ζ = 0": [0, 0, 0, 63, 74, 74, 77, 78, 81, 82, 84, 92, 114, 140, 161, 164, 185, 189, 213, 226, 230, 236, 250, 261, 265, 299, 307, 328, 337, 340, 358, 367, 373, 386, 399, 433, 434, 435, 444, 467, 469, 488, 492, 497, 520, 522, 534, 538, 555, 588, 588, 592, 618, 647, 661, 662, 676], "ζ = 1/2*": [58, 59, 64, 70, 73, 75, 87, 88, 94, 97, 102, 122, 135, 155, 160, 165, 184, 189, 194, 201, 210, 220, 225, 246, 261, 297, 302, 325, 342, 359, 360, 369, 380, 394, 396, 409, 420, 425, 449, 454, 469, 487, 496, 518, 519, 526, 530, 547, 578, 579, 587, 614, 616, 636, 638, 668, 676], "ζ = 1": [29, 40, 48, 55, 63, 68, 78, 82, 88, 92, 96, 113, 137, 139, 144, 171, 173, 174, 188, 192, 216, 252, 261, 267, 276, 295, 313, 328, 339, 340, 349, 364, 377, 389, 425, 425, 430, 439, 448, 457, 472, 489, 499, 507, 509, 516, 527, 541, 560, 592, 597, 609, 615, 645, 650, 668, 672]}, "(0, ζ, 0)": {"ζ = 0": [0, 0, 0, 63, 73, 75, 77, 78, 81, 82, 84, 92, 114, 140, 161, 164, 185, 188, 213, 226, 230, 236, 250, 261, 266, 299, 304, 328, 337, 340, 358, 367, 372, 380, 423, 429, 434, 435, 446, 467, 470, 476, 492, 497, 516, 520, 534, 546, 555, 588, 592, 614, 615, 647, 647, 664, 676], "ζ = 1/2*": [12, 32, 50, 59, 62, 73, 79, 80, 82, 87, 92, 98, 125, 134, 146, 166, 179, 190, 203, 217, 220, 237, 252, 263, 286, 288, 310, 332, 333, 340, 358, 361, 375, 385, 423, 427, 434, 440, 442, 459, 479, 485, 486, 504, 515, 517, 530, 543, 558, 590, 594, 612, 615, 645, 649, 666, 674], "ζ = 1": [29, 40, 48, 55, 63, 68, 78, 82, 88, 92, 96, 113, 137, 139, 144, 171, 173, 174, 188, 192, 216, 252, 261, 267, 276, 295, 313, 328, 339, 340, 349, 364, 377, 389, 425, 425, 430, 439, 448, 457, 472, 489, 499, 507, 509, 516, 527, 541, 560, 592, 597, 609, 615, 645, 650, 668, 672]}, "(0, 0, ζ)": {"ζ = 0": [0, 0, 0, 63, 73, 74, 77, 78, 81, 82, 84, 92, 114, 140, 161, 164, 185, 188, 213, 226, 230, 236, 250, 261, 265, 299, 304, 328, 337, 340, 358, 367, 372, 373, 399, 423, 433, 434, 435, 446, 467, 476, 492, 497, 520, 521, 534, 538, 555, 588, 588, 592, 645, 647, 661, 676, 684], "ζ = 1/4*": [12, 15, 65, 65, 66, 74, 79, 81, 83, 89, 94, 111, 130, 142, 158, 163, 180, 181, 209, 212, 229, 231, 238, 262, 270, 296, 303, 333, 338, 341, 358, 369, 370, 376, 403, 413, 421, 433, 434, 446, 465, 468, 500, 500, 519, 523, 538, 540, 564, 575, 596, 596, 638, 639, 671, 673, 691], "ζ = 1/2": [21, 24, 54, 57, 66, 73, 79, 80, 86, 96, 142, 148, 150, 152, 160, 168, 172, 173, 178, 183, 212, 231, 238, 262, 273, 293, 302, 339, 340, 344, 360, 367, 373, 375, 401, 403, 415, 429, 437, 447, 463, 463, 501, 506, 516, 525, 540, 543, 566, 571, 607, 610, 624, 626, 672, 680, 696]}}, "density_of_states": {"bin_width_cm-1": 40, "percent_of_modes": [1, 10, 9, 6, 8, 5, 3, 5, 6, 7, 7, 5, 6, 6, 5, 5, 4, 1]}, "mean_frequency_cm-1": 331, "mean_frequency_by_element_cm-1": {"Ag": 113, "Ni": 232, "Sb": 236, "O": 467}, "debye_temperature_of_the_mean_frequency_K": 635, "widest_gap_cm-1": 0, "zero_point_energy_meV_per_atom": 61.6, "vibrational_free_energy_meV_per_atom": {"50 K": 61, "100 K": 59, "200 K": 47, "298 K": 28, "600 K": -67, "1000 K": -250}, "vibrational_entropy_J_per_K_mol_atoms": {"50 K": 2.3, "100 K": 6.7, "200 K": 15.2, "298 K": 22.3, "600 K": 37.5, "1000 K": 49.7}, "isochoric_heat_capacity_J_per_K_mol_atoms": {"50 K": 4.2, "100 K": 8.8, "200 K": 15.8, "298 K": 19.6, "600 K": 23.3, "1000 K": 24.3}, "isochoric_specific_heat_at_298_K_J_per_g_K": 0.368, "mean_on_site_force_constant_N_per_m": {"Ag": 128, "Ni": 214, "Sb": 558, "O": 223}, "rms_displacement_along_one_axis_at_298_K_Å": {"Ag": 0.11, "Ni": 0.079, "Sb": 0.072, "O": 0.085}, "rms_displacement_along_one_axis_at_0_K_Å": {"Ag": 0.043, "Ni": 0.039, "Sb": 0.03, "O": 0.052}, "rms_displacement_by_axis_at_298_K_Å": {"Ag": {"a": 0.116, "b": 0.12, "c": 0.094}, "Ni": {"a": 0.067, "b": 0.069, "c": 0.095}, "Sb": {"a": 0.062, "b": 0.061, "c": 0.087}, "O": {"a": 0.079, "b": 0.08, "c": 0.094}}}, "structure": {"cell": {"a": 5.312, "b": 15.271, "c": 6.505, "beta": 105.9}, "sites": [["Ag", "4g", 0, 0.1002, 0], ["Ag", "4g", 0, 0.3019, 0], ["Ni", "2c", 0, 0, 0.5], ["Ni", "4h", 0, 0.1999, 0.5], ["Sb", "4h", 0, 0.3992, 0.5], ["O", "4i", 0.3996, 0, 0.6651], ["O", "8j", 0.1065, 0.3039, 0.334], ["O", "8j", 0.1238, 0.1, 0.3352]], "relaxed_in": "r²SCAN+U (U = 2.4 eV on Ni)", "starting_structure": "a guess, made by putting other elements into another crystal's structure, and relaxing or resizing it with learned potentials"}, "ground_state": {"method": "r²SCAN+U", "program": "dft", "energy_above_hull_meV_per_atom": 0, "magnetic_order": "antiferromagnetic"}, "notes_on_the_results": {"notes": ["The zone's boundary is listed only where a wave doubles the cell. The softest mode there has 42% of its kinetic energy on Sb, 31% on Ni and 27% on O, and moves the atoms mostly along b.", "The spectrum has no gap wider than 6 cm⁻¹.", "The forces are those of its calculated antiferromagnetic order at 0 K."]}, "run_times": {"this_property": ["r²SCAN+U single point, 271 runs (spin-polarised): from 38 s (38 atoms, 48 k-points) to 4.4 min (76 atoms, 24 k-points) on 16 vCPUs (Intel Xeon), summing to 10 h.", "PBEsol+U single point, 3 runs (38 atoms, spin-polarised): from 14 s (24 k-points) to 1.9 min (96 k-points) on 16 vCPUs (Intel Xeon), summing to 3.1 min.", "PBEsol+U relaxation (38 atoms, 45 k-points, spin-polarised, 5 steps): 69 s on 16 vCPUs (Intel Xeon).", "PBEsol+U single point with band energies, 2 runs (38 atoms, 96 k-points, spin-polarised): 64 s (bands at 7 k-points) and 2.1 min (bands at 154 k-points) on 16 vCPUs (Intel Xeon).", "PBEsol+U DFPT permittivity and Born charges with their ground state (38 atoms, 96 k-points, further k-points of its own for the field's response, spin-polarised): 24 min on 16 vCPUs (Intel Xeon).", "phonopy, phonon spectrum and thermal properties from given force constants (19 atoms): 11 s on 4 vCPUs (AMD EPYC).", "phonopy, phonon density of states from given force constants (19 atoms): 5 s on 4 vCPUs (AMD EPYC).", "phonopy, phonon dispersion from given force constants (19 atoms): 2 s on 4 vCPUs (AMD EPYC).", "Together these used 173 vCPU-hours."]}}